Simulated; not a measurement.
{"formula": "Cu2NiAsO6", "space_group": "C2/c", "property": "band gap", "method": {"name": "HSE06, without phonons or spin–orbit coupling", "program": "dft", "known_error": "In our tests on 44 magnetic insulators of 3d metals, HSE06 missed the measured gap, mostly an edge of absorption, by 0.7 eV on average, and was usually too wide."}, "notes": ["HSE06's band edges were sought on its k-mesh, at points where the ground state's bands lie at or near their edges, and where its own levels pointed to a narrower gap. So a place that symmetry doesn't fix is usually taken from those bands, and is only rough.", "Coordinates of k are in the reciprocal axes of the conventional cell.", "The remaining notes are on the crystal's structure and ground state.", "r²SCAN binds monovalent Cu in oxides too weakly against divalent Cu and the metal, by about 0.1 eV for each Cu atom in our test against measurement. So it makes Cu₂O unstable against CuO and Cu, though the real one is stable.", "r²SCAN+U can choose the wrong magnetic order, or give one to a crystal that really has none."], "caution": "The crystal's structure or ground state is in some doubt; see the notes after the results.", "structure": {"cell": {"a": 9.62, "b": 8.372, "c": 4.962, "beta": 83.47}, "sites": [["Cu", "8f", 0.2279, 0.1342, 0.2379], ["Ni", "4e", 0, 0.4203, 0.25], ["As", "4e", 0, 0.7778, 0.25], ["O", "8f", 0.1124, 0.2686, 0.0333], ["O", "8f", 0.1052, 0.4097, 0.5857], ["O", "8f", 0.1208, 0.095, 0.5819]], "relaxed_in": "r²SCAN+U (U = 2.4 eV on Ni)", "starting_structure": "a calculated one from the Alexandria database"}, "values": {"band_gap_eV": 2.38, "gap_type": "indirect", "valence_top_at": "near k = (0.02, 0.49, −0.45)", "conduction_bottom_at": "zone-boundary point k = (0.5, 0.5, 0)", "least_direct_gap_eV": 2.45, "least_direct_gap_at": "near k = (0.02, 0.49, −0.45)", "sizes_of_the_largest_moments_within_atomic_spheres_μB": {"Ni": 0.93, "Cu": 0.74}}, "ground_state": {"method": "r²SCAN+U", "program": "dft", "energy_above_hull_meV_per_atom": 109, "band_gap_eV": 0.62, "magnetic_order": "antiferromagnetic"}, "notes_on_the_results": {"notes": ["The remaining notes are on the crystal's structure and ground state.", "The crystal's relaxation moved far from the starting structure."]}, "run_times": {"this_property": ["HSE06 single point with band energies (20 atoms, 45 k-points, bands at 7 k-points, spin-polarised): 85 s on 16 vCPUs (AMD EPYC)."]}}